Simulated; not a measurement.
{"formula": "Cu2S", "space_group": "R-3m", "property": "effective masses", "method": {"name": "r²SCAN without spin–orbit coupling or phonons, as the bare bands' conductivity masses, averaged over each edge's carriers at 300 K", "program": "The DFT code and BoltzTraP2 26.3.1"}, "notes": ["A carrier's mass is the harmonic mean over directions.", "The distance to the next band is the least at one k-point, among the states within 0.1 eV of the edge.", "Coordinates of k are in the reciprocal axes of the conventional cell.", "The remaining notes are on the crystal's structure and ground state.", "r²SCAN puts Cu's and Ag's filled d levels too high, so such a compound's gap is typically 0.6 to 1.1 eV too narrow, and can close."], "caution": "Some of these results are doubtful; see the notes after them.", "values": {"electron_mass_mₑ": 0.28, "electron_masses_by_direction_mₑ": {"in the ab plane": 0.32, "along c": 0.23}, "electron_density_of_states_mass_mₑ": 0.54, "effective_density_of_conduction_states_at_300_K_per_cm3": 9.9e+18, "conduction_bottom_at": "Γ", "distance_to_the_next_conduction_band_eV": 0.0, "hole_mass_mₑ": 0.82, "hole_masses_by_direction_mₑ": {"in the ab plane": 1.2, "along c": 0.49}, "hole_density_of_states_mass_mₑ": 5.2, "effective_density_of_valence_states_at_300_K_per_cm3": 2.9e+20, "valence_top_at": "zone-boundary point k = (0.5, 0, 0.5)", "distance_to_the_next_valence_band_eV": 0.0}, "measured": ["Measured on Cu2S (chalcocite, P21/c): hole mass 1.5 m_e (approximate).", "Measured on Cu2S (γ): hole mass 0.58 m_e (single crystal, 300 K, thermoelectric power).", "Measured on Cu2S (γ): hole mass 1.7 m_e (300 K).", "Measured on Cu2S (P21/c): hole mass 1.82 m_e (2.2e+19 carriers per cm³, 300 K, undoped).", "Measured on Cu2S (P21/c): hole mass 1.7 m_e (approximate, p-type bulk).", "Measured on Cu2S (phase not stated): hole mass 0.7 m_e (300 K)."], "structure": {"cell": {"a": 7.014, "c": 8.463}, "sites": [["Cu", "3a", 0, 0, 0], ["Cu", "9d", 0.5, 0, 0.5], ["S", "6c", 0, 0, 0.2618]], "relaxed_in": "r²SCAN", "starting_structure": "a calculated one from the Alexandria database"}, "ground_state": {"method": "r²SCAN", "program": "dft", "energy_above_hull_meV_per_atom": 76, "magnetic_order": "none"}, "notes_on_the_results": {"notes": ["Two bands meet at the conduction bottom, to within 5 meV.", "The gap of these bands, 1.01 eV, is well under HSE06's with spin–orbit coupling, 1.92, so a light band's mass is probably too light.", "A check of the slopes at some points suggests that the interpolation makes the electrons about 11% too heavy.", "The remaining notes are on the crystal's structure and ground state.", "The crystal's relaxation began in space group C2/m with 6 atoms in the primitive cell, and ended within 0.03 Å of the higher symmetry of space group R-3m.", "Another structure of this formula, one from the Materials Project in space group P2_1/c, lies 57 meV per atom below the crystal.", "Another structure of this formula, one from the Materials Project in space group P4_32_12, lies 52 meV per atom below the crystal."], "on_the_method": {"known_error": "These bands' gap is far from HSE06's, which our tests don't cover, and a light band's mass can then be off by a factor of two or more."}}, "run_times": {"this_property": ["r²SCAN single point with band energies, 3 runs (6 atoms, 80 k-points): from 12 s (bands at 119 k-points) to 20 s (bands at 283 k-points) on 4 vCPUs, summing to 50 s.", "r²SCAN single point with band energies, 2 runs (6 atoms, 80 k-points, bands at 320 k-points): 8 to 23 s each on 16 vCPUs.", "BoltzTraP2, band interpolation and Boltzmann transport (6 atoms, 4 bands, 633 irreducible k-points): 9 s on 4 vCPUs (AMD EPYC).", "Together these used 12 vCPU-minutes."]}}